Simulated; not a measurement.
{"formula": "BiCuZrS4", "space_group": "Imma", "property": "refractive index and optical absorption", "method": {"name": "r²SCAN by independent particles, moved to HSE06's gap, without excitons, local fields, phonons or spin–orbit coupling", "program": "dft", "known_error": "In our tests on 54 crystals with direct gaps over 1.2 eV, it missed the refractive index measured below the gap by 3% on average, while Abbe numbers were about a quarter too high, and absorption near the edge was often only half the measured."}, "notes": ["If p, d or f levels of Bi form a band edge, spin–orbit coupling mixes them, which can brighten a weak or forbidden transition, though not one that parity forbids, and can shrink the spread between polarisations.", "The onsets share the error of HSE06's gap. In our tests on nine compounds of Cu with an early transition metal, HSE06 was usually too wide, by 0.3 eV on average, and in two such oxides of Ag it was within 0.25.", "Coordinates of k are in the reciprocal axes of the conventional cell.", "The remaining notes are on the crystal's structure and ground state.", "r²SCAN puts Cu's and Ag's filled d levels too high, so such a compound's gap is typically 0.6 to 1.1 eV too narrow, and can close."], "caution": "Some of these results are doubtful; see the notes after them.", "structure": {"cell": {"a": 7.525, "b": 7.606, "c": 10.916}, "sites": [["Bi", "4a", 0, 0, 0], ["Cu", "4e", 0, 0.25, 0.6227], ["Zr", "4c", 0.25, 0.25, 0.25], ["S", "8h", 0, 0.0115, 0.2551], ["S", "8i", 0.2327, 0.25, 0.4845]], "relaxed_in": "r²SCAN", "starting_structure": "a calculated one from the Alexandria database"}, "values": {"refractive_index_at_long_wavelengths": 3.25, "electronic_permittivity": 10.6, "refractive_index_at_589_nm": 3.92, "refractive_index_at_589_nm_by_polarisation": {"along a": 4.25, "along b": 3.41, "along c": 4.08}, "birefringence_at_long_wavelengths": 0.056, "birefringence_at_589_nm": 0.838, "abbe_number": null, "onset_of_direct_absorption_at_1_per_μm_eV": 1.33, "onset_above_band_gap_eV": 0.41, "onset_of_direct_absorption_at_10_per_μm_eV": 2.12, "direct_absorption_at_589_nm_per_μm": 9.6, "efficiency_of_an_ideal_solar_cell_0.5_μm_thick_by_direct_absorption_percent": 21.8}, "ground_state": {"method": "r²SCAN", "program": "dft", "energy_above_hull_meV_per_atom": 17, "magnetic_order": "none"}, "notes_on_the_results": {"notes": ["Every transition is moved up by 0.50 eV, which makes the least direct gap 1.12 eV, as in HSE06. The band gap in HSE06 is 0.92 eV, and without phonons nothing is absorbed between the two.", "The transition across r²SCAN's least direct gap, at the zone-boundary point k = (0, 0, 1), is weak: its Kane energy 2|p|²/m is 0.28 eV, as a mean over polarisations (0.00 along a, 0.67 along b and 0.18 along c). That is summed over the 2 transitions within about 0.03 eV of the lowest. The first transition at that point whose mean Kane energy is 1 eV or more lies 1.30 eV higher.", "Some polarisation reaches 1 per μm at 1.20 eV, and at 1.62 eV all of them do, a spread of 0.42 eV. By axis, it is first reached at 1.62 eV along a, 1.20 eV along b and 1.34 eV along c.", "Up to 8 eV, the mean ε₂, smoothed, has peaks of 11 at 2.9 eV, 11 at 5.1 eV and 8.2 at 6.8 eV.", "Light of 589 nm lies above the direct gap, so the index there is the real part of a complex one, which we haven't tested and which can change fast with the wavelength. The mean index rises by 0.2557 from 656 to 486 nm, for an Abbe number of 11.5, which doesn't count, since the crystal absorbs at or near those wavelengths.", "Sunlight (AM1.5G) offers 52.1 mA/cm² above the band gap of 0.92 eV, of which a film 500 nm thick on a mirror, with no reflection at its front, absorbs 38.0 by direct transitions. With only the radiative loss of a perfect absorber with that gap, a film's efficiency would be 21.8%.", "Spin–orbit coupling, which is left out, narrows the least direct gap by 0.06 eV, and may move the onsets by as much."]}, "run_times": {"this_property": ["HSE06 single point with band energies (14 atoms, 48 k-points, bands at 4 k-points): 42 s on 16 vCPUs (AMD EPYC).", "HSE06 single point (14 atoms, 48 k-points): 72 s on 16 vCPUs (AMD EPYC).", "r²SCAN single point with independent-particle optics, 2 runs (14 atoms, 5×5×5 k-mesh): 27 s (1 k-point for the optics, 31 empty bands) and 14 min (69 empty bands) on 4 vCPUs (AMD EPYC).", "Together these used 90 vCPU-minutes."]}}